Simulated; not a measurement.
{"formula": "NaInTeSe", "space_group": "Cc", "property": "relaxed structure and formation energy", "method": {"name": "r²SCAN+rVV10", "program": "dft"}, "notes": ["The values with spin–orbit coupling rest on a further run, with no atom moved. All the others leave it out.", "The hull is built from a list of measured and predicted phases of these elements, in the same method. Most of those were relaxed by a learned potential and then loosely by DFT, which in a few left the potential's cell as it was.", "The formation energy is relative to bcc Na, fcc In, trigonal Te and trigonal Se.", "Our list of phases has no other structure of this formula, so none was compared.", "The gap in r²SCAN+rVV10 is typically 20 to 30% too narrow, by our tests.", "With spin–orbit coupling a gap in r²SCAN+rVV10 is usually too narrow, so it needn't be nearer the real one than the gap without."], "caution": "Some of these results are doubtful; see the notes after them.", "values": {"formation_energy_eV_per_atom": -0.839, "energy_above_hull_meV_per_atom": 32, "cohesive_energy_eV_per_atom": 3.09, "band_gap_eV": 1.78, "gap_is_direct": true, "least_direct_gap_eV": 1.78, "density_g_per_cm3": 4.55, "volume_Å3_per_atom": 31.39, "magnetic_order": "none", "formation_energy_with_spin_orbit_eV_per_atom": -0.836, "band_gap_with_spin_orbit_eV": 1.67, "least_direct_gap_with_spin_orbit_eV": 1.67, "dimensions_of_bonding": 3, "is_polar": true, "nearest_neighbours_Å": {"In–Se": 2.58, "In–Te": 2.79, "Na–Se": 2.91}, "neighbours": {"Na": "2 Se at 2.91 and 2.92 Å and 3 Te (1 at 3.12, 1 at 3.23 and 1 at 3.55 Å) [NaSe₂Te₃ square pyramid]", "In": "2 Se at 2.58 and 2.59 Å and 2 Te at 2.79 and 2.80 Å [InSe₂Te₂, with angles of 97 to 134°]", "Te": "2 In at 2.79 and 2.80 Å (110° apart) and 3 Na (1 at 3.12, 1 at 3.23 and 1 at 3.55 Å)", "Se": "2 In at 2.58 and 2.59 Å (106° apart) and 2 Na at 2.91 and 2.92 Å"}, "shortest_distances_of_other_pairs_Å": {"Na–In": 3.86}, "lowest_mixture_of_other_formulas": [{"formula": "NaInSe2", "space_group": "R-3m", "share_of_atoms": 0.5, "formation_energy_eV_per_atom": -1.013, "structure_is_from": "the Materials Project"}, {"formula": "NaInTe2", "space_group": "I4/mcm", "share_of_atoms": 0.5, "formation_energy_eV_per_atom": -0.729, "structure_is_from": "the Materials Project"}], "energy_above_that_mixture_meV_per_atom": 32}, "structure": {"cell": {"a": 9.474, "b": 10.797, "c": 6.605, "beta": 131.98}, "sites": [["Na", "4a", 0, 0.1358, 0], ["In", "4a", -0.0093, 0.3844, 0.4117], ["Te", "4a", 0.1052, 0.1445, 0.6258], ["Se", "4a", 0.0889, 0.3975, 0.1284]], "relaxed_in": "r²SCAN+rVV10", "before_relaxation": {"source": "a calculated one from the Open Quantum Materials Database", "space_group": "Cc", "cell": {"a": 9.642, "b": 9.653, "c": 7.53, "beta": 127.15}, "sites": [["Na", "4a", 0, 0.1415, 0], ["In", "4a", 0.0269, 0.3819, 0.5007], ["Te", "4a", 0.163, 0.1361, 0.7504], ["Se", "4a", 0.131, 0.3943, 0.2485]]}}, "notes_on_the_results": {"notes": ["DFT reaches this structure both by itself and after a learned potential has taken the relaxation's first steps. No distortion of lower symmetry was looked for, except any that an order of spins or orbitals brings, so the crystal may be unstable against one.", "The crystal's relaxation moved far from the starting structure.", "Through its 3 Te and 2 Se, Na shares edges with 2 Na and 1 In, and corners with 4 Na (Na–Se/Te–Na 95 to 154°) and 8 In. Through its 2 Te and 2 Se, In shares an edge with 1 Na, and corners with 8 Na and 4 In (In–Se/Te–In 106 to 110°).", "No moments survive from a start with parallel spins.", "The band gap is direct, at Γ."], "on_the_method": {"known_error": "On compounds with a large volume per atom in our tests, it missed measured formation enthalpies by 0.06 eV per atom and volumes by 1.7% on average. Its competing phases and elements may have used any of our builds. Put on one zero, their energies agreed within 0.13 meV per atom in nine of ten, but about one magnetic run in fifty ended in another state."}}, "run_times": {"relaxation_and_ground_state": ["The learned potential PET-MAD, first guess at the structure, which DFT may not use (8 atoms): 12 s on 4 vCPUs (AMD EPYC).", "r²SCAN+rVV10 single point, 4 runs (8 atoms): from 12 s (3×3×3 k-mesh) to 44 s (160 k-points) on 4 vCPUs (Intel Xeon), summing to 1.7 min.", "r²SCAN+rVV10 relaxation, 3 runs (8 atoms): from 25 s (3×3×3 k-mesh, 2 steps) to 53 s (32 k-points, 11 steps) on 4 vCPUs (Intel Xeon), summing to 2.0 min.", "r²SCAN+rVV10 relaxation, 3 runs (8 atoms): from 8 s (48 k-points, 2 steps) to 14 s (45 k-points, 11 steps) on 16 vCPUs, summing to 30 s.", "r²SCAN+rVV10 single point with band energies (8 atoms, 48 k-points, bands at 92 k-points): 7 s on 16 vCPUs (AMD EPYC).", "r²SCAN+rVV10 single point with band energies (8 atoms, 48 k-points, bands at 5 k-points): 16 s on 4 vCPUs (Intel Xeon).", "r²SCAN+rVV10+SOC single point with band energies, 2 runs (8 atoms, 3×3×3 k-mesh): 8 s (with a search for the band edges over many further k-points) and 12 s (bands at 10 k-points) on 16 vCPUs (AMD EPYC).", "Together these used 32 vCPU-minutes."]}}